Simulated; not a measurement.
{"formula": "VFe6Sn", "space_group": "P4/mmm", "property": "plasma frequency and Fermi velocity", "method": {"name": "r²SCAN", "program": "The DFT code and BoltzTraP2 26.3.1", "known_error": "In our tests on 28 metals, its plasma frequencies missed the measured ones by 13% in the median and were mostly too high, most of all in the magnets Fe and FeSn, at 1.7 and 2.6 times the measured."}, "notes": ["BoltzTraP2 interpolated the bands from 468 irreducible k-points. The sums over the Fermi surface are at 300 K, without spin–orbit coupling. The plasma frequency is Drude's, unscreened. All electrons are taken to have one mean free path λ, which isn't calculated. Correlations that make electrons heavier are left out.", "These are the figures of the magnetic order that is given, and can change much with that order.", "The remaining notes are on the crystal's structure and ground state.", "r²SCAN puts the magnetic metals Cr, Fe and Co too low in energy beside many of their compounds, so one that has been made can seem unstable, most of all where that element is among its competing phases. r²SCAN puts grey tin, the reference for Sn, about 0.1 eV per atom too far below white tin, the metal (against the real difference in Mehl et al., arXiv:2010.07168). So a metal's formation energy can be about 0.1 eV too high for each Sn atom, as our fit to measured intermetallics also finds, with a wide scatter. That changes its energy above the hull only where elemental Sn is a competing phase.", "r²SCAN can give a metal moments that are too large, or that the real one lacks, and can choose the wrong order."], "structure": {"cell": {"a": 4.189, "c": 5.904}, "sites": [["V", "1a", 0, 0, 0], ["Fe", "1b", 0, 0, 0.5], ["Fe", "1c", 0.5, 0.5, 0], ["Fe", "4i", 0, 0.5, 0.2329], ["Sn", "1d", 0.5, 0.5, 0.5]], "relaxed_in": "r²SCAN", "starting_structure": "a calculated one from the Open Quantum Materials Database"}, "values": {"plasma_frequency_eV": 4.27, "rms_fermi_velocity_1e5_m_per_s": 3.58, "resistivity_times_mean_free_path_1e-16_ohm_m2": 12.0, "lowest_plasma_frequency_eV": 3.4, "highest_plasma_frequency_eV": 4.65, "resistivity_times_mean_free_path_along_best_axis_1e-16_ohm_m2": 10.9, "resistivity_times_mean_free_path_along_worst_axis_1e-16_ohm_m2": 15.2, "spin_polarisation_of_current_percent": 57}, "ground_state": {"method": "r²SCAN", "program": "dft", "energy_above_hull_meV_per_atom": 86, "magnetic_order": "ferrimagnetic"}, "notes_on_the_results": {"notes": ["The plasma frequency is 4.65 eV in the ab plane and 3.40 along c, with a root mean square of 4.27.", "The resistivity times λ is 10.9 × 10⁻¹⁶ Ω m² in the ab plane and 15.2 along c, with a harmonic mean of 12.0.", "The mean plasma frequency is 3.79 eV for the majority spin and 1.97 eV for the minority spin, which add in squares. In these sums the two spins have 0.19 and 0.52 states per eV and atom, with root-mean-square velocities of 6.18 and 1.93 × 10⁵ m/s. With one relaxation time, the current's spin polarisation is 57%, in favour of the majority spin."]}, "run_times": {"this_property": ["r²SCAN single point with band energies, 5 runs (8 atoms, 864 k-points, spin-polarised): from 13 s (bands at 84 k-points) to 25 s (bands at 320 k-points) on 16 vCPUs (AMD EPYC), summing to 92 s.", "BoltzTraP2, band interpolation and Boltzmann transport, 3 runs (8 atoms): from 8 s (14 bands, 84 irreducible k-points) to 13 s (15 bands, 468 irreducible k-points) on 4 vCPUs (AMD EPYC), summing to 34 s.", "Together these used 27 vCPU-minutes."]}}